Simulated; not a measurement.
{"formula": "FePO4", "space_group": "Pbca", "property": "infrared spectrum", "method": {"name": "r²SCAN+U (U = 2.5 eV on Fe), from the harmonic vibrations at Γ and the Born charges, with those charges from Berry phases, and with the electronic permittivity in HSE06", "program": "dft", "known_error": "In our tests of r²SCAN on 200 measured infrared and Raman lines of 41 crystals, half of the frequencies were within 1.6% and nine in ten within 7%, soft ones worst, but no intensity was compared with a measurement; none of those tests was on a magnet."}, "notes": ["In our tests HSE06's electronic permittivity was 5% below the measured one in MnO, and 7 to 25% below PBEsol+U's in four oxides.", "By symmetry, the optical modes are 18Ag + 18B1g + 18B2g + 18B3g, seen in Raman spectra alone; 17B1u + 17B2u + 17B3u, seen in infrared spectra alone; and 18Au, seen in neither.", "Only a few kinds of bond are examined in naming a mode's motion, so it may also stretch others.", "The lines are at their harmonic, transverse frequencies. Stability away from Γ wasn't calculated. Intensities are areas, averaged over directions and for a mole of the formula as it's written. A relative one has the largest as 100, and is null where symmetry forbids the line. Brackets give the direction of the field that is absorbed. Only the main shares of the kinetic energy are given.", "The remaining notes are on the crystal's structure and ground state.", "A real form can lie above another if it is made at high pressure or temperature. DFT can also misrank two forms, as r²SCAN puts rutile above anatase, and hcp Co above bcc.", "In our tests on oxides, the gap in r²SCAN with a U missed measured ones by 0.5 eV on average, and was about as often too wide as too narrow.", "r²SCAN+U can choose the wrong magnetic order, or give one to a crystal that really has none."], "caution": "Some of these results are doubtful; see the notes after them.", "values": {"infrared_active_lines": 51, "strongest_line_cm-1": 1013, "its_intensity_km_per_mol": 1442, "total_intensity_km_per_mol": 5976, "highest_polar_longitudinal_frequency_cm-1": 1185, "lines": [{"frequency_cm-1": 38, "symmetry": "Ag", "relative_intensity": null, "raman_active": true, "kinetic_energy": "O 51%, Fe 31%, P 17%"}, {"frequency_cm-1": 47, "symmetry": "B2g", "relative_intensity": null, "raman_active": true, "kinetic_energy": "O 57%, Fe 28%, P 15%"}, {"frequency_cm-1": 54, "symmetry": "B3u (∥ a)", "relative_intensity": 0, "raman_active": false, "kinetic_energy": "O 56%, Fe 29%, P 15%"}, {"frequency_cm-1": 61, "symmetry": "Ag", "relative_intensity": null, "raman_active": true, "kinetic_energy": "O 52%, Fe 40%"}, {"frequency_cm-1": 62, "symmetry": "B1g", "relative_intensity": null, "raman_active": true, "kinetic_energy": "O 53%, Fe 38%"}, {"frequency_cm-1": 66, "symmetry": "B3g", "relative_intensity": null, "raman_active": true, "kinetic_energy": "O 62%, Fe 31%"}, {"frequency_cm-1": 69, "symmetry": "Au", "relative_intensity": null, "raman_active": false, "kinetic_energy": "O 65%, Fe 29%"}, {"frequency_cm-1": 70, "symmetry": "B2u (∥ b)", "relative_intensity": 0, "raman_active": false, "kinetic_energy": "O 60%, Fe 21%, P 18%", "motion": "shifts PO₄ groups"}, {"frequency_cm-1": 76, "symmetry": "B3u (∥ a)", "relative_intensity": 0, "raman_active": false, "kinetic_energy": "O 76%, Fe 20%", "motion": "turns PO₄ groups"}, {"frequency_cm-1": 87, "symmetry": "Au", "relative_intensity": null, "raman_active": false, "kinetic_energy": "O 68%, Fe 23%"}, {"frequency_cm-1": 88, "symmetry": "B1u (∥ c)", "relative_intensity": 0, "raman_active": false, "kinetic_energy": "O 55%, Fe 24%, P 21%", "motion": "shifts PO₄ groups"}, {"frequency_cm-1": 93, "symmetry": "B1g", "relative_intensity": null, "raman_active": true, "kinetic_energy": "O 83%", "motion": "turns PO₄ groups"}, {"frequency_cm-1": 96, "symmetry": "B2g", "relative_intensity": null, "raman_active": true, "kinetic_energy": "O 74%, Fe 20%", "motion": "turns PO₄ groups"}, {"frequency_cm-1": 102, "symmetry": "Au", "relative_intensity": null, "raman_active": false, "kinetic_energy": "Fe 45%, O 41%"}, {"frequency_cm-1": 104, "symmetry": "Ag", "relative_intensity": null, "raman_active": true, "kinetic_energy": "O 68%, P 19%", "motion": "shifts PO₄ groups"}, {"frequency_cm-1": 104, "symmetry": "B2g", "relative_intensity": null, "raman_active": true, "kinetic_energy": "O 69%, Fe 27%", "motion": "turns PO₄ groups"}, {"frequency_cm-1": 109, "symmetry": "B3g", "relative_intensity": null, "raman_active": true, "kinetic_energy": "O 68%, Fe 21%"}, {"frequency_cm-1": 111, "symmetry": "B1g", "relative_intensity": null, "raman_active": true, "kinetic_energy": "O 78%", "motion": "turns PO₄ groups"}, {"frequency_cm-1": 115, "symmetry": "B3g", "relative_intensity": null, "raman_active": true, "kinetic_energy": "O 64%, Fe 25%"}, {"frequency_cm-1": 119, "symmetry": "B2u (∥ b)", "relative_intensity": 0, "raman_active": false, "kinetic_energy": "O 40%, Fe 38%, P 21%", "motion": "shifts PO₄ groups"}, {"frequency_cm-1": 119, "symmetry": "B1g", "relative_intensity": null, "raman_active": true, "kinetic_energy": "O 53%, P 27%, Fe 20%", "motion": "shifts PO₄ groups"}, {"frequency_cm-1": 123, "symmetry": "B2g", "relative_intensity": null, "raman_active": true, "kinetic_energy": "O 57%, Fe 24%, P 19%"}, {"frequency_cm-1": 124, "symmetry": "B1u (∥ c)", "relative_intensity": 0, "raman_active": false, "kinetic_energy": "O 74%, Fe 22%", "motion": "turns PO₄ groups"}, {"frequency_cm-1": 126, "symmetry": "B3g", "relative_intensity": null, "raman_active": true, "kinetic_energy": "O 52%, Fe 29%, P 19%"}, {"frequency_cm-1": 128, "symmetry": "Au", "relative_intensity": null, "raman_active": false, "kinetic_energy": "O 54%, Fe 28%, P 18%"}, {"frequency_cm-1": 132, "symmetry": "Ag", "relative_intensity": null, "raman_active": true, "kinetic_energy": "O 57%, Fe 25%, P 18%"}, {"frequency_cm-1": 133, "symmetry": "B2u (∥ b)", "relative_intensity": 0, "raman_active": false, "kinetic_energy": "O 79%, Fe 17%", "motion": "turns PO₄ groups"}, {"frequency_cm-1": 139, "symmetry": "B2g", "relative_intensity": null, "raman_active": true, "kinetic_energy": "O 61%, Fe 27%"}, {"frequency_cm-1": 146, "symmetry": "B1u (∥ c)", "relative_intensity": 0, "raman_active": false, "kinetic_energy": "O 81%, Fe 18%", "motion": "turns PO₄ groups"}, {"frequency_cm-1": 149, "symmetry": "B3u (∥ a)", "relative_intensity": 0, "raman_active": false, "kinetic_energy": "O 72%, P 18%"}, {"frequency_cm-1": 152, "symmetry": "Ag", "relative_intensity": null, "raman_active": true, "kinetic_energy": "O 78%, Fe 15%", "motion": "turns PO₄ groups"}, {"frequency_cm-1": 153, "symmetry": "Au", "relative_intensity": null, "raman_active": false, "kinetic_energy": "O 85%", "motion": "turns PO₄ groups"}, {"frequency_cm-1": 156, "symmetry": "B2u (∥ b)", "relative_intensity": 1, "raman_active": false, "kinetic_energy": "O 76%, Fe 22%", "motion": "turns PO₄ groups"}, {"frequency_cm-1": 161, "symmetry": "B1u (∥ c)", "relative_intensity": 0, "raman_active": false, "kinetic_energy": "O 57%, Fe 25%, P 18%", "motion": "shifts PO₄ groups"}, {"frequency_cm-1": 167, "symmetry": "B3u (∥ a)", "relative_intensity": 0, "raman_active": false, "kinetic_energy": "O 86%", "motion": "turns PO₄ groups"}, {"frequency_cm-1": 169, "symmetry": "B1g", "relative_intensity": null, "raman_active": true, "kinetic_energy": "O 66%, Fe 34%", "motion": "turns PO₄ groups"}, {"frequency_cm-1": 174, "symmetry": "B3g", "relative_intensity": null, "raman_active": true, "kinetic_energy": "O 77%", "motion": "turns PO₄ groups"}, {"frequency_cm-1": 204, "symmetry": "B2u (∥ b)", "relative_intensity": 0, "raman_active": false, "kinetic_energy": "O 90%", "motion": "turns PO₄ groups"}, {"frequency_cm-1": 211, "symmetry": "Au", "relative_intensity": null, "raman_active": false, "kinetic_energy": "O 67%, P 25%", "motion": "shifts PO₄ groups"}, {"frequency_cm-1": 214, "symmetry": "B1u (∥ c)", "relative_intensity": 1, "raman_active": false, "kinetic_energy": "O 83%, Fe 15%", "motion": "turns PO₄ groups"}, {"frequency_cm-1": 240, "symmetry": "B1g", "relative_intensity": null, "raman_active": true, "kinetic_energy": "Fe 49%, O 42%"}, {"frequency_cm-1": 243, "symmetry": "Ag", "relative_intensity": null, "raman_active": true, "kinetic_energy": "O 59%, Fe 40%"}, {"frequency_cm-1": 248, "symmetry": "B3g", "relative_intensity": null, "raman_active": true, "kinetic_energy": "O 55%, Fe 28%, P 17%"}, {"frequency_cm-1": 252, "symmetry": "B2g", "relative_intensity": null, "raman_active": true, "kinetic_energy": "O 57%, Fe 24%, P 19%"}, {"frequency_cm-1": 255, "symmetry": "B3g", "relative_intensity": null, "raman_active": true, "kinetic_energy": "O 55%, Fe 42%"}, {"frequency_cm-1": 266, "symmetry": "B3u (∥ a)", "relative_intensity": 0, "raman_active": false, "kinetic_energy": "Fe 57%, O 38%"}, {"frequency_cm-1": 275, "symmetry": "Ag", "relative_intensity": null, "raman_active": true, "kinetic_energy": "O 61%, Fe 35%"}, {"frequency_cm-1": 277, "symmetry": "B2u (∥ b)", "relative_intensity": 0, "raman_active": false, "kinetic_energy": "O 62%, Fe 34%"}, {"frequency_cm-1": 285, "symmetry": "B2g", "relative_intensity": null, "raman_active": true, "kinetic_energy": "O 57%, Fe 38%"}, {"frequency_cm-1": 292, "symmetry": "B1u (∥ c)", "relative_intensity": 6, "raman_active": false, "kinetic_energy": "O 48%, Fe 44%"}, {"frequency_cm-1": 294, "symmetry": "B1g", "relative_intensity": null, "raman_active": true, "kinetic_energy": "O 51%, Fe 42%"}, {"frequency_cm-1": 300, "symmetry": "Au", "relative_intensity": null, "raman_active": false, "kinetic_energy": "O 57%, Fe 42%"}, {"frequency_cm-1": 302, "symmetry": "B3u (∥ a)", "relative_intensity": 7, "raman_active": false, "kinetic_energy": "O 56%, Fe 39%"}, {"frequency_cm-1": 315, "symmetry": "B1g", "relative_intensity": null, "raman_active": true, "kinetic_energy": "O 74%, P 18%"}, {"frequency_cm-1": 340, "symmetry": "B2g", "relative_intensity": null, "raman_active": true, "kinetic_energy": "O 65%, Fe 26%"}, {"frequency_cm-1": 342, "symmetry": "B3u (∥ a)", "relative_intensity": 7, "raman_active": false, "kinetic_energy": "O 68%, Fe 21%"}, {"frequency_cm-1": 345, "symmetry": "B3g", "relative_intensity": null, "raman_active": true, "kinetic_energy": "O 52%, Fe 35%"}, {"frequency_cm-1": 346, "symmetry": "Ag", "relative_intensity": null, "raman_active": true, "kinetic_energy": "O 67%, Fe 22%"}, {"frequency_cm-1": 347, "symmetry": "Au", "relative_intensity": null, "raman_active": false, "kinetic_energy": "O 61%, Fe 30%"}, {"frequency_cm-1": 355, "symmetry": "B2u (∥ b)", "relative_intensity": 11, "raman_active": false, "kinetic_energy": "O 58%, Fe 31%"}, {"frequency_cm-1": 355, "symmetry": "B1u (∥ c)", "relative_intensity": 1, "raman_active": false, "kinetic_energy": "O 59%, Fe 31%"}, {"frequency_cm-1": 364, "symmetry": "Ag", "relative_intensity": null, "raman_active": true, "kinetic_energy": "O 75%, Fe 21%"}, {"frequency_cm-1": 378, "symmetry": "B3g", "relative_intensity": null, "raman_active": true, "kinetic_energy": "O 81%", "motion": "bends PO₄ groups"}, {"frequency_cm-1": 379, "symmetry": "B2u (∥ b)", "relative_intensity": 0, "raman_active": false, "kinetic_energy": "O 82%", "motion": "bends PO₄ groups"}, {"frequency_cm-1": 381, "symmetry": "B3u (∥ a)", "relative_intensity": 2, "raman_active": false, "kinetic_energy": "O 54%, Fe 36%"}, {"frequency_cm-1": 385, "symmetry": "Au", "relative_intensity": null, "raman_active": false, "kinetic_energy": "O 83%", "motion": "bends PO₄ groups"}, {"frequency_cm-1": 389, "symmetry": "B1g", "relative_intensity": null, "raman_active": true, "kinetic_energy": "O 80%", "motion": "bends PO₄ groups"}, {"frequency_cm-1": 395, "symmetry": "B1u (∥ c)", "relative_intensity": 3, "raman_active": false, "kinetic_energy": "O 83%", "motion": "bends PO₄ groups"}, {"frequency_cm-1": 396, "symmetry": "B2g", "relative_intensity": null, "raman_active": true, "kinetic_energy": "O 81%", "motion": "bends PO₄ groups"}, {"frequency_cm-1": 402, "symmetry": "Ag", "relative_intensity": null, "raman_active": true, "kinetic_energy": "O 86%", "motion": "bends PO₄ groups"}, {"frequency_cm-1": 403, "symmetry": "B3u (∥ a)", "relative_intensity": 0, "raman_active": false, "kinetic_energy": "O 91%", "motion": "bends PO₄ groups"}, {"frequency_cm-1": 412, "symmetry": "B3g", "relative_intensity": null, "raman_active": true, "kinetic_energy": "O 79%, Fe 20%"}, {"frequency_cm-1": 417, "symmetry": "B2g", "relative_intensity": null, "raman_active": true, "kinetic_energy": "O 67%, Fe 32%"}, {"frequency_cm-1": 422, "symmetry": "B1u (∥ c)", "relative_intensity": 7, "raman_active": false, "kinetic_energy": "O 54%, Fe 44%"}, {"frequency_cm-1": 424, "symmetry": "Au", "relative_intensity": null, "raman_active": false, "kinetic_energy": "O 63%, Fe 33%"}, {"frequency_cm-1": 436, "symmetry": "B2u (∥ b)", "relative_intensity": 19, "raman_active": false, "kinetic_energy": "O 82%", "motion": "bends PO₄ groups"}, {"frequency_cm-1": 438, "symmetry": "Au", "relative_intensity": null, "raman_active": false, "kinetic_energy": "O 86%", "motion": "bends PO₄ groups"}, {"frequency_cm-1": 441, "symmetry": "B1g", "relative_intensity": null, "raman_active": true, "kinetic_energy": "O 66%, Fe 30%"}, {"frequency_cm-1": 441, "symmetry": "B1u (∥ c)", "relative_intensity": 1, "raman_active": false, "kinetic_energy": "O 91%", "motion": "bends PO₄ groups"}, {"frequency_cm-1": 444, "symmetry": "B2u (∥ b)", "relative_intensity": 0, "raman_active": false, "kinetic_energy": "O 63%, Fe 32%"}, {"frequency_cm-1": 447, "symmetry": "B3u (∥ a)", "relative_intensity": 1, "raman_active": false, "kinetic_energy": "O 92%", "motion": "bends PO₄ groups"}, {"frequency_cm-1": 452, "symmetry": "B2g", "relative_intensity": null, "raman_active": true, "kinetic_energy": "O 88%", "motion": "bends PO₄ groups"}, {"frequency_cm-1": 454, "symmetry": "Ag", "relative_intensity": null, "raman_active": true, "kinetic_energy": "O 86%", "motion": "bends PO₄ groups"}, {"frequency_cm-1": 467, "symmetry": "B3g", "relative_intensity": null, "raman_active": true, "kinetic_energy": "O 88%", "motion": "bends PO₄ groups"}, {"frequency_cm-1": 468, "symmetry": "B1g", "relative_intensity": null, "raman_active": true, "kinetic_energy": "O 82%, Fe 17%", "motion": "bends PO₄ groups"}, {"frequency_cm-1": 570, "symmetry": "B1u (∥ c)", "relative_intensity": 0, "raman_active": false, "kinetic_energy": "O 60%, P 36%", "motion": "bends PO₄ groups"}, {"frequency_cm-1": 578, "symmetry": "B1g", "relative_intensity": null, "raman_active": true, "kinetic_energy": "O 63%, P 33%", "motion": "bends PO₄ groups"}, {"frequency_cm-1": 578, "symmetry": "B3g", "relative_intensity": null, "raman_active": true, "kinetic_energy": "O 57%, P 33%", "motion": "bends PO₄ groups"}, {"frequency_cm-1": 580, "symmetry": "B3u (∥ a)", "relative_intensity": 2, "raman_active": false, "kinetic_energy": "O 61%, P 30%", "motion": "bends PO₄ groups"}, {"frequency_cm-1": 590, "symmetry": "Au", "relative_intensity": null, "raman_active": false, "kinetic_energy": "O 58%, P 30%", "motion": "bends PO₄ groups"}, {"frequency_cm-1": 591, "symmetry": "Ag", "relative_intensity": null, "raman_active": true, "kinetic_energy": "O 52%, P 31%, Fe 17%", "motion": "bends PO₄ groups"}, {"frequency_cm-1": 592, "symmetry": "B2u (∥ b)", "relative_intensity": 0, "raman_active": false, "kinetic_energy": "O 52%, P 31%, Fe 17%", "motion": "bends PO₄ groups"}, {"frequency_cm-1": 592, "symmetry": "B2g", "relative_intensity": null, "raman_active": true, "kinetic_energy": "O 55%, P 29%, Fe 16%", "motion": "bends PO₄ groups"}, {"frequency_cm-1": 614, "symmetry": "Au", "relative_intensity": null, "raman_active": false, "kinetic_energy": "O 65%, P 27%", "motion": "bends PO₄ groups"}, {"frequency_cm-1": 617, "symmetry": "B2g", "relative_intensity": null, "raman_active": true, "kinetic_energy": "O 59%, P 34%", "motion": "bends PO₄ groups"}, {"frequency_cm-1": 623, "symmetry": "Ag", "relative_intensity": null, "raman_active": true, "kinetic_energy": "O 55%, P 32%", "motion": "bends PO₄ groups"}, {"frequency_cm-1": 623, "symmetry": "B2u (∥ b)", "relative_intensity": 0, "raman_active": false, "kinetic_energy": "O 60%, P 36%", "motion": "bends PO₄ groups"}, {"frequency_cm-1": 624, "symmetry": "B1u (∥ c)", "relative_intensity": 7, "raman_active": false, "kinetic_energy": "O 56%, P 32%", "motion": "bends PO₄ groups"}, {"frequency_cm-1": 625, "symmetry": "B3u (∥ a)", "relative_intensity": 0, "raman_active": false, "kinetic_energy": "O 56%, P 32%", "motion": "bends PO₄ groups"}, {"frequency_cm-1": 626, "symmetry": "B1g", "relative_intensity": null, "raman_active": true, "kinetic_energy": "O 57%, P 30%", "motion": "bends PO₄ groups"}, {"frequency_cm-1": 635, "symmetry": "B3g", "relative_intensity": null, "raman_active": true, "kinetic_energy": "O 60%, P 27%", "motion": "bends PO₄ groups"}, {"frequency_cm-1": 644, "symmetry": "B2u (∥ b)", "relative_intensity": 0, "raman_active": false, "kinetic_energy": "O 62%, P 24%", "motion": "bends PO₄ groups"}, {"frequency_cm-1": 644, "symmetry": "B3u (∥ a)", "relative_intensity": 9, "raman_active": false, "kinetic_energy": "O 61%, P 28%", "motion": "bends PO₄ groups"}, {"frequency_cm-1": 646, "symmetry": "Ag", "relative_intensity": null, "raman_active": true, "kinetic_energy": "O 61%, P 28%", "motion": "bends PO₄ groups"}, {"frequency_cm-1": 653, "symmetry": "B1g", "relative_intensity": null, "raman_active": true, "kinetic_energy": "O 62%, P 25%", "motion": "bends PO₄ groups"}, {"frequency_cm-1": 662, "symmetry": "B2g", "relative_intensity": null, "raman_active": true, "kinetic_energy": "O 66%, P 24%", "motion": "bends PO₄ groups"}, {"frequency_cm-1": 663, "symmetry": "Au", "relative_intensity": null, "raman_active": false, "kinetic_energy": "O 59%, P 30%", "motion": "bends PO₄ groups"}, {"frequency_cm-1": 663, "symmetry": "B1u (∥ c)", "relative_intensity": 0, "raman_active": false, "kinetic_energy": "O 67%, P 23%", "motion": "bends PO₄ groups"}, {"frequency_cm-1": 672, "symmetry": "B3g", "relative_intensity": null, "raman_active": true, "kinetic_energy": "O 62%, P 26%", "motion": "bends PO₄ groups"}, {"frequency_cm-1": 998, "symmetry": "B3u (∥ a)", "relative_intensity": 19, "raman_active": false, "kinetic_energy": "O 66%, P 34%", "motion": "stretches P–O antisymmetrically"}, {"frequency_cm-1": 1001, "symmetry": "Ag", "relative_intensity": null, "raman_active": true, "kinetic_energy": "O 66%, P 34%", "motion": "stretches P–O antisymmetrically"}, {"frequency_cm-1": 1004, "symmetry": "B1u (∥ c)", "relative_intensity": 84, "raman_active": false, "kinetic_energy": "O 65%, P 35%", "motion": "stretches P–O antisymmetrically"}, {"frequency_cm-1": 1005, "symmetry": "B2g", "relative_intensity": null, "raman_active": true, "kinetic_energy": "O 65%, P 35%", "motion": "stretches P–O antisymmetrically"}, {"frequency_cm-1": 1009, "symmetry": "B3g", "relative_intensity": null, "raman_active": true, "kinetic_energy": "O 67%, P 33%", "motion": "stretches P–O antisymmetrically"}, {"frequency_cm-1": 1011, "symmetry": "B1g", "relative_intensity": null, "raman_active": true, "kinetic_energy": "O 64%, P 36%", "motion": "stretches P–O antisymmetrically"}, {"frequency_cm-1": 1011, "symmetry": "Au", "relative_intensity": null, "raman_active": false, "kinetic_energy": "O 65%, P 35%", "motion": "stretches P–O antisymmetrically"}, {"frequency_cm-1": 1012, "symmetry": "Ag", "relative_intensity": null, "raman_active": true, "kinetic_energy": "O 63%, P 37%", "motion": "stretches P–O antisymmetrically"}, {"frequency_cm-1": 1013, "symmetry": "B2u (∥ b)", "relative_intensity": 100, "raman_active": false, "kinetic_energy": "O 62%, P 38%", "motion": "stretches P–O antisymmetrically"}, {"frequency_cm-1": 1016, "symmetry": "B2g", "relative_intensity": null, "raman_active": true, "kinetic_energy": "O 63%, P 37%", "motion": "stretches P–O antisymmetrically"}, {"frequency_cm-1": 1017, "symmetry": "Au", "relative_intensity": null, "raman_active": false, "kinetic_energy": "O 65%, P 35%", "motion": "stretches P–O antisymmetrically"}, {"frequency_cm-1": 1017, "symmetry": "B3u (∥ a)", "relative_intensity": 74, "raman_active": false, "kinetic_energy": "O 70%, P 30%", "motion": "stretches P–O antisymmetrically"}, {"frequency_cm-1": 1020, "symmetry": "Ag", "relative_intensity": null, "raman_active": true, "kinetic_energy": "O 69%, P 31%", "motion": "stretches P–O antisymmetrically"}, {"frequency_cm-1": 1024, "symmetry": "B3g", "relative_intensity": null, "raman_active": true, "kinetic_energy": "O 66%, P 34%", "motion": "stretches P–O antisymmetrically"}, {"frequency_cm-1": 1025, "symmetry": "B1u (∥ c)", "relative_intensity": 1, "raman_active": false, "kinetic_energy": "O 63%, P 37%", "motion": "stretches P–O antisymmetrically"}, {"frequency_cm-1": 1025, "symmetry": "B1g", "relative_intensity": null, "raman_active": true, "kinetic_energy": "O 68%, P 32%", "motion": "stretches P–O antisymmetrically"}, {"frequency_cm-1": 1026, "symmetry": "B2u (∥ b)", "relative_intensity": 14, "raman_active": false, "kinetic_energy": "O 71%, P 29%", "motion": "stretches P–O antisymmetrically"}, {"frequency_cm-1": 1041, "symmetry": "B3g", "relative_intensity": null, "raman_active": true, "kinetic_energy": "O 90%", "motion": "stretches P–O"}, {"frequency_cm-1": 1043, "symmetry": "B2g", "relative_intensity": null, "raman_active": true, "kinetic_energy": "O 95%", "motion": "stretches P–O"}, {"frequency_cm-1": 1043, "symmetry": "B1u (∥ c)", "relative_intensity": 7, "raman_active": false, "kinetic_energy": "O 96%", "motion": "stretches P–O symmetrically"}, {"frequency_cm-1": 1044, "symmetry": "Au", "relative_intensity": null, "raman_active": false, "kinetic_energy": "O 93%", "motion": "stretches P–O"}, {"frequency_cm-1": 1048, "symmetry": "B2u (∥ b)", "relative_intensity": 4, "raman_active": false, "kinetic_energy": "O 89%", "motion": "stretches P–O"}, {"frequency_cm-1": 1049, "symmetry": "B3u (∥ a)", "relative_intensity": 16, "raman_active": false, "kinetic_energy": "O 92%", "motion": "stretches P–O"}, {"frequency_cm-1": 1051, "symmetry": "Ag", "relative_intensity": null, "raman_active": true, "kinetic_energy": "O 94%", "motion": "stretches P–O"}, {"frequency_cm-1": 1052, "symmetry": "B1g", "relative_intensity": null, "raman_active": true, "kinetic_energy": "O 91%", "motion": "stretches P–O"}, {"frequency_cm-1": 1122, "symmetry": "B2u (∥ b)", "relative_intensity": 3, "raman_active": false, "kinetic_energy": "O 69%, P 31%", "motion": "stretches P–O antisymmetrically"}, {"frequency_cm-1": 1154, "symmetry": "B1g", "relative_intensity": null, "raman_active": true, "kinetic_energy": "O 66%, P 34%", "motion": "stretches P–O antisymmetrically"}, {"frequency_cm-1": 1156, "symmetry": "B3g", "relative_intensity": null, "raman_active": true, "kinetic_energy": "O 64%, P 36%", "motion": "stretches P–O antisymmetrically"}, {"frequency_cm-1": 1160, "symmetry": "Au", "relative_intensity": null, "raman_active": false, "kinetic_energy": "O 66%, P 34%", "motion": "stretches P–O antisymmetrically"}, {"frequency_cm-1": 1163, "symmetry": "B1u (∥ c)", "relative_intensity": 1, "raman_active": false, "kinetic_energy": "O 65%, P 35%", "motion": "stretches P–O antisymmetrically"}, {"frequency_cm-1": 1169, "symmetry": "B2g", "relative_intensity": null, "raman_active": true, "kinetic_energy": "O 65%, P 35%", "motion": "stretches P–O antisymmetrically"}, {"frequency_cm-1": 1174, "symmetry": "B3u (∥ a)", "relative_intensity": 0, "raman_active": false, "kinetic_energy": "O 63%, P 37%", "motion": "stretches P–O antisymmetrically"}]}, "structure": {"cell": {"a": 8.724, "b": 9.284, "c": 9.416}, "sites": [["Fe", "8c", 0.0688, 0.2126, 0.1015], ["P", "8c", 0.1179, 0.6166, 0.6774], ["O", "8c", 0.0202, 0.1578, 0.9161], ["O", "8c", 0.1029, 0.6954, 0.8199], ["O", "8c", 0.1178, 0.0463, 0.204], ["O", "8c", 0.2325, 0.1586, 0.6033]], "relaxed_in": "r²SCAN+U (U = 2.5 eV on Fe)", "starting_structure": "a measured one from the Crystallography Open Database"}, "ground_state": {"method": "r²SCAN+U", "program": "dft", "energy_above_hull_meV_per_atom": 30, "magnetic_order": "antiferromagnetic"}, "notes_on_the_results": {"notes": ["The second strongest line, at 1004 cm⁻¹, is 84% as strong as the strongest, so a small error could make them change places.", "The Born charges, as means over directions and each element's atoms, are 3.10 for Fe, 4.36 for P and −1.86 for O. A line's dipole needn't follow from the mean Born charges, since their principal values run from −3.79 to −0.94 for O.", "The remaining notes are on the crystal's structure and ground state.", "The crystal lies 30 meV per atom above another structure of this formula, one from the Materials Project in space group P-1.", "Another structure of this formula, a measured one (COD 1518115) in space group P3_121, lies 13 meV per atom below the crystal."]}, "run_times": {"this_property": ["r²SCAN+U finite-difference Γ-point phonons with their ground state (48 atoms, 3×3×3 k-mesh, spin-polarised): 55 min on 16 vCPUs (Intel Xeon).", "r²SCAN+U single point with Berry-phase polarisation, 37 runs (48 atoms, 3×3×3 k-mesh, spin-polarised): 23 s to 3.8 min each on 16 vCPUs, summing to 47 min.", "HSE06 single point (48 atoms, 4 k-points, spin-polarised): 85 s on 16 vCPUs (Intel Xeon).", "HSE06 DFPT permittivity and Born charges with their ground state (48 atoms, 4 k-points, further k-points of its own for the field's response, spin-polarised): 14 min on 32 vCPUs (Intel Xeon).", "Together these used 35 vCPU-hours."]}}